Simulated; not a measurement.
{"formula": "LaOs2Si2", "space_group": "I4/mmm", "property": "surface energy and work function", "of": {"face": "(1 0 1)", "termination": "half a plane of La, with Os at 0.98 Å beneath it as cut"}, "method": {"name": "r²SCAN on a slab", "program": "dft", "known_error": "In our r²SCAN tests, work functions were 0.2 eV too low on average and up to 0.7 (37 faces of 16 crystals), and five elements' mean surface energies within 21% of measurement; compounds' are untested."}, "notes": ["The surface stress is rough: in our test on one face of a metal, it went from 0.8 to 1.9 N/m with the mesh and the thickness.", "The cut leaves half of one plane on each side, and a face that ends in a whole plane can have very different values.", "The cut breaks 17.4 La–Os (3.28 Å), 17.4 La–Si (3.30 Å), 8.7 Os–Os (2.99 Å) and 8.7 Os–Si (2.39 Å) bonds per nm², for the two new faces together.", "The slab is bare and stoichiometric. A learned potential (PET-OMat) chose its cut and starting positions, from which r²SCAN relaxed it. A reconstruction may have been missed, and no other thickness was tried.", "The values leave out spin–orbit coupling."], "structure": {"cell": {"a": 4.234, "c": 10.019}, "sites": [["La", "2a", 0, 0, 0], ["Os", "4d", 0, 0.5, 0.25], ["Si", "4e", 0, 0, 0.3612]], "relaxed_in": "r²SCAN", "starting_structure": "a calculated one from the Materials Project", "slab": {"atoms": 40, "thickness_A": 15.6, "surface_cell": {"a": 5.84, "b": 8.36, "gamma": 109.3}}}, "values": {"surface_energy_J_per_m2": 2.35, "work_function_eV": 3.13, "tensile_surface_stress_averaged_over_directions_N_per_m": 1.5, "outer_atoms_move_out_from_slab_middle_A": {"La": -0.24}}, "ground_state": {"method": "r²SCAN", "program": "dft", "energy_above_hull_meV_per_atom": 0, "magnetic_order": "none"}, "notes_on_the_results": {"notes": ["Another cut of this face gives 2.25 J/m²."]}, "run_times": {"this_property": ["The learned potential PET-OMat, first guess at the structure, which DFT may not use (5 atoms): 11 s on 4 vCPUs (Intel Xeon).", "The learned potential PET-OMat, screening and relaxations of candidate slabs, 3 runs (at most 112 atoms): from 36 s (1 face) to 2.3 min (12 faces) on 16 vCPUs (AMD EPYC), summing to 3.5 min.", "r²SCAN relaxation in a fixed cell, 5 runs (cell with vacuum): from 11 s (15 atoms, 81 k-points, 5 steps) to 66 s (40 atoms, 35 k-points, 5 steps) on 16 vCPUs (AMD EPYC), summing to 3.1 min.", "r²SCAN single point, 4 runs: from 16 s (5 atoms, 13×13×13 k-mesh) to 65 s (5 atoms, 2,275 k-points) on 4 vCPUs (AMD EPYC), summing to 2.8 min.", "r²SCAN single point, 6 runs: from 19 s (10 atoms, 1,300 k-points) to 62 s (30 atoms, 91 k-points, cell with vacuum) on 16 vCPUs (AMD EPYC), summing to 4.0 min.", "Together these used 3.0 vCPU-hours.", "These runs were for 5 cuts of its faces together."]}}